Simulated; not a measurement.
{"material": "amorphous Zr₆₀Nb₄₀ oxide", "nominal_atomic_percent": {"Nb": 12.5, "O": 68.75, "Zr": 18.75}, "how_its_cells_were_made": "The learned potential PET-MAD-S 1.6 cooled 6 melts of about 96 atoms (starting temperature 3400 to 4200 K) at 74 to 92 K/ps, with its pressure corrected to DFT's, to 45% of their starting temperature, and then to 300 K in a few ps. VASP, in r²SCAN+rVV10 without spin, then relaxed each glass's atoms and volume at 0 K. Springs kept the hot anions from pairing. So fast a quench leaves more disorder than a real glass has, and the composition may really crystallise or unmix.", "cell": "Number 2 of 6. One cell's values scatter about the glass's.", "atoms_in_the_cell": {"Nb": 12, "O": 66, "Zr": 18}, "structure": {"method": "A learned potential's quench, last relaxed in r²SCAN+rVV10 by our DFT code.", "cubic_cell_side_angstrom": 10.7, "positions_angstrom": {"Nb": [[8.06, 1.75, 9.5], [4.96, 3.78, 0.22], [1.32, 6.08, 8.23], [10.11, 2.25, 1.97], [5.14, 10.43, 1.78], [8.38, 5.27, 3.44], [0.07, 8.87, 1.64], [10.0, 5.71, 0.44], [9.55, 10.59, 4.41], [8.98, 3.79, 6.54], [1.89, 0.48, 2.6], [4.03, 1.27, 5.58]], "O": [[0.79, 5.29, 9.96], [5.65, 9.84, 8.19], [1.49, 9.19, 3.24], [2.46, 0.43, 6.56], [8.09, 5.37, 7.3], [9.1, 1.65, 0.41], [1.01, 2.23, 3.13], [4.58, 6.16, 2.45], [6.43, 2.41, 10.25], [9.27, 0.53, 6.33], [8.5, 3.45, 2.47], [5.82, 8.02, 4.73], [0.21, 8.39, 5.79], [2.48, 5.74, 6.56], [7.88, 9.76, 5.01], [7.7, 2.87, 5.65], [9.5, 7.59, 0.6], [8.45, 6.79, 4.77], [8.31, 10.59, 9.07], [1.19, 1.91, 8.89], [9.85, 5.67, 2.35], [3.28, 10.4, 9.29], [8.85, 1.42, 3.63], [3.42, 8.66, 6.74], [1.24, 1.58, 0.75], [0.07, 3.76, 0.96], [1.77, 9.82, 1.03], [5.61, 10.68, 0.06], [6.76, 1.44, 7.97], [7.38, 6.59, 2.41], [3.78, 2.4, 10.04], [2.95, 7.65, 4.53], [0.36, 10.2, 8.25], [10.28, 9.76, 10.69], [3.25, 4.43, 0.66], [1.12, 7.24, 1.51], [2.41, 4.37, 8.55], [6.03, 5.38, 0.13], [4.19, 8.73, 2.04], [6.26, 0.73, 2.88], [9.69, 4.49, 4.77], [4.74, 5.14, 5.51], [8.59, 5.18, 10.2], [2.24, 7.51, 8.75], [3.58, 0.86, 1.79], [10.53, 0.21, 2.37], [4.29, 2.14, 7.35], [5.53, 0.28, 5.81], [2.73, 3.19, 5.6], [10.23, 7.24, 8.57], [6.67, 8.98, 1.89], [4.93, 2.56, 4.42], [0.1, 3.01, 6.37], [5.33, 6.97, 7.73], [3.14, 0.16, 4.17], [7.21, 7.6, 9.94], [0.04, 5.58, 6.74], [9.45, 8.93, 3.17], [4.44, 7.58, 10.38], [6.63, 4.53, 3.83], [8.21, 8.52, 7.47], [5.36, 3.31, 1.99], [5.33, 4.39, 8.66], [2.39, 5.17, 3.64], [0.62, 0.25, 4.96], [9.02, 2.85, 8.33]], "Zr": [[5.81, 7.28, 1.04], [4.38, 4.45, 3.6], [4.5, 7.17, 5.84], [7.43, 8.28, 3.64], [3.91, 4.15, 7.21], [7.29, 10.39, 7.01], [6.95, 2.47, 3.63], [6.73, 5.89, 8.86], [9.47, 7.25, 6.52], [4.98, 1.03, 9.03], [0.54, 1.07, 7.04], [1.34, 0.08, 9.9], [4.13, 8.59, 8.72], [1.79, 3.35, 10.34], [8.98, 8.64, 9.48], [1.99, 9.31, 5.38], [1.26, 4.49, 5.24], [2.83, 7.3, 2.61]]}}, "density": {"method": "The volume that VASP's r²SCAN+rVV10 gave after the learned potential's quench.", "known_error": "It was 4% from the measured density (root mean square) in 45 oxide glasses and dense films.", "g_per_cm3": 5.17}, "thermal_conductivity": {"method": "Calculated by the harmonic theory of Allen and Feldman, in r²SCAN+rVV10 without spin, by our plane-wave PAW DFT code. That relaxed the cell's atoms again at its volume, to 0.003 eV/Å, and found its force constants by perturbation theory, at 500 eV and Γ. They were interpolated to 4×4×4 wavevectors, with the long-ranged forces of the Born charges. A mode's diffusivity sums its couplings to the others by the heat flux, and we gave that sum's delta function a Gaussian's standard deviation of 1.2 meV, which is four spacings of the lower half of the modes. The modes have Bose–Einstein statistics, and the structure is frozen at every temperature. Anharmonicity, the long free paths of sound waves, any electrons' heat and a film's interfaces are left out.", "known_error": "It usually reads low, and it failed its check on films. For about 55 bulk oxide glasses at room temperature, it gave a median 0.8 of the measured value, and 0.65 to 1.1 for eight in ten. About a quarter of those were measured as diffusivities, which we multiplied by our own heat capacities. For 19 oxide and nitride films the median was 0.8 too, but that range was 0.5 to 1.6, and it predicted the changes between one laboratory's films no better than assuming none. In–Zn and In–Ga–Zn oxides read 0.45 to 0.75, and no oxide of Hf or Zr could be checked. Other temperatures are nearly unchecked, and the cold values can be much lower still, as Si₃N₄'s was at 100 K.", "at_300_k_w_per_m_k": 0.982, "along_x_y_and_z_at_300_k_w_per_m_k": [0.992, 0.981, 0.973], "by_temperature_w_per_m_k": {"100 K": 0.474, "150 K": 0.671, "200 K": 0.812, "250 K": 0.911, "300 K": 0.982, "400 K": 1.07, "500 K": 1.12, "600 K": 1.15}}, "dielectric_response": {"method": "Perturbation theory in r²SCAN+rVV10 by our DFT code, on a shifted 2×2×2 mesh, with the ions' part from the harmonic modes at Γ. One soft mode can dominate that part in a cell.", "known_error": "These weren't themselves checked against measurements. In 356 oxide cells both constants were a median 2% above those of a method in VASP, whose static constant erred by about 25% against measured oxides. That one was 1.6 to 1.8 times too high for five of nine films with much La or Zr, and only 0.4 to 0.6 of the four highest measured constants, those of Nb₂O₅, SrTa₂O₆, LaLuO₃ and a bismuth borate.", "electronic_dielectric_constant": 4.89, "static_dielectric_constant": 24.8, "mean_born_charges_e": {"Nb": 6.07, "O": -2.58, "Zr": 5.43}}, "run_times": ["r²SCAN+rVV10 relaxation, perturbation theory with a field and Allen–Feldman sums in our DFT code (96 atoms): 462 s on 16 vCPUs (AMD EPYC)."]}